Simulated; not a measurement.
{"formula": "Ba4NTe", "space_group": "C2/c", "property": "Bader charges", "method": {"name": "r²SCAN+rVV10, with Bader's analysis of the density", "program": "our DFT code", "known_error": "In our tests on over 100 crystals, our DFT code's and VASP's mean charges of an element differed by 0.01 e in the median, and by about 0.3 e at most, in perchlorates, where our DFT code's match a calculation with all the electrons."}, "notes": ["Sites are numbered by element in the order of the structure's list, and are given only where an element's atoms differ by 0.05 e or more.", "A Bader charge is not an oxidation state: in a salt it's usually smaller, and in an alloy it also counts how the atoms share the space.", "Our own script averages the atoms' charges, and gives any maximum of the density on a bond between two like atoms of a non-metal or metalloid to those atoms.", "Electrons between the atoms, as in an electride, count as an atom's unless the density has a maximum there.", "The values leave out spin–orbit coupling.", "The remaining notes are on the crystal's structure and ground state.", "r²SCAN+rVV10 can give a metal moments that are too large, or that the real one lacks, and can choose the wrong order."], "caution": "The crystal's structure or ground state is in some doubt; see the notes after the results.", "values": {"mean_charges_e": {"Ba": 0.84, "N": -1.84, "Te": -1.51}, "charges_of_unlike_sites_e": {"Ba1": 0.71, "Ba2": 0.96}, "mean_basin_volumes_Å3": {"Ba": 49.1, "N": 23.0, "Te": 55.0}}, "structure": {"cell": {"a": 8.749, "b": 16.354, "c": 8.667, "beta": 117.77}, "sites": [["Ba", "8f", 0.1759, 0.2146, 0.1746], ["Ba", "8f", 0.2178, 0.044, 0.5113], ["N", "4e", 0, 0.1167, 0.25], ["Te", "4e", 0, 0.8725, 0.25]], "relaxed_in": "r²SCAN+rVV10", "starting_structure": "a calculated one from the Alexandria database"}, "ground_state": {"method": "r²SCAN+rVV10", "program": "our DFT code", "energy_above_hull_meV_per_atom": 55, "magnetic_order": "ferromagnetic", "kind_of_order_is_decided_in_this_method": false}, "notes_on_the_results": {"notes": ["The remaining notes are on the crystal's structure and ground state.", "The magnetic order is undecided, since a rougher run with opposed spins, which are slight within the atomic spheres, ended near or below parallel spins and wasn't followed up.", "The ground state's bands, in r²SCAN+rVV10, touch or overlap only slightly, and that functional can close a real gap."]}, "run_times": {"this_property": ["Our DFT code, r²SCAN+rVV10 single point with Bader charges (12 atoms, 192 k-points, spin-polarised): 12 min on 16 vCPUs (AMD EPYC)."]}}